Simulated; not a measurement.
{"formula": "TlUH2Br8", "space_group": "P-1", "property": "refractive index and optical absorption", "method": {"name": "r²SCAN+rVV10 by independent particles, moved to HSE06's gap, without excitons, local fields, phonons or spin–orbit coupling", "program": "dft", "known_error": "We have no test on magnets, and in our tests on 54 other crystals with direct gaps over 1.2 eV, it missed the refractive index measured below the gap by 3% on average."}, "notes": ["Spin–orbit coupling, which is left out, splits a partly filled f shell, and may change the gap and this spectrum markedly.", "The onsets share the error of HSE06's gap. We have no test on such magnets, and in our tests on four magnetic dioxides of actinides HSE06 missed the measured gap by 0.3 eV on average.", "Coordinates of k are in the reciprocal axes of the conventional cell.", "The remaining notes are on the crystal's structure and ground state.", "A partly filled 5f shell has several states in r²SCAN, and a calculation can end in one that is up to 0.1 eV per atom above the lowest, with another gap and another ranking of the magnetic orders.", "The ground state's moments on uranium are the spins alone, without the orbital moments that spin–orbit coupling brings. The real moments on uranium, and their order, may be quite different, or they may vanish.", "r²SCAN puts the filled 5f levels of uranium too high and the empty ones too low, so the real gap may be much wider than r²SCAN's, as it was by 1.5 to 2 eV in our tests of three dioxides.", "With spin–orbit coupling a gap in r²SCAN+rVV10 is usually too narrow, so it needn't be nearer the real one than the gap without.", "r²SCAN+rVV10 can choose the wrong magnetic order, or give one to a crystal that really has none."], "caution": "The crystal's structure or ground state is in some doubt; see the notes after the results.", "structure": {"cell": {"a": 6.834, "b": 7.781, "c": 7.657, "alpha": 72.38, "beta": 87.46, "gamma": 85.59}, "sites": [["Tl", "1a", 0, 0, 0], ["U", "1g", 0, 0.5, 0.5], ["H", "2i", 0.3182, 0.3063, 0.1357], ["Br", "2i", 0.1815, 0.167, 0.5864], ["Br", "2i", 0.1789, 0.5835, 0.1608], ["Br", "2i", 0.2949, 0.6221, 0.6312], ["Br", "2i", 0.4038, 0.1318, 0.1313]], "relaxed_in": "r²SCAN+rVV10", "starting_structure": "a calculated one from the Alexandria database"}, "values": {"refractive_index_at_long_wavelengths": 1.92, "electronic_permittivity": 3.68, "refractive_index_at_589_nm": 2.0, "refractive_index_at_589_nm_by_polarisation": {"at 35° from c": 1.95, "at 33° from a": 2.01, "nearly perpendicular to the ac plane": 2.05}, "birefringence_at_long_wavelengths": 0.084, "birefringence_at_589_nm": 0.095, "abbe_number": null, "onset_of_direct_absorption_at_1_per_μm_eV": 3.16, "onset_above_band_gap_eV": 0.51, "onset_of_direct_absorption_at_10_per_μm_eV": 3.53, "direct_absorption_at_589_nm_per_μm": 0, "efficiency_of_an_ideal_solar_cell_0.5_μm_thick_by_direct_absorption_percent": 2.7}, "ground_state": {"method": "r²SCAN+rVV10", "program": "dft", "energy_above_hull_meV_per_atom": 10, "magnetic_order": "ferromagnetic", "kind_of_order_is_decided_in_this_method": false}, "notes_on_the_results": {"notes": ["Every transition is moved up by 1.18 eV, which makes the least direct gap 2.70 eV, as in HSE06. The band gap in HSE06 is 2.65 eV, and without a phonon or the flip of a spin nothing is absorbed between the two.", "The transition across r²SCAN+rVV10's least direct gap, at the zone-boundary point k = (0, 0.5, 0.5), is forbidden or nearly so: its Kane energy 2|p|²/m is under 0.01 eV. No transition at that point up to 3.0 eV higher has a mean Kane energy of 1 eV.", "Direct absorption that is under 1 per μm, but can still matter in a thick piece, begins at the least direct gap of 2.70 eV.", "Some polarisation reaches 1 per μm at 3.12 eV, and at 3.34 eV all of them do, a spread of 0.22 eV. The first polarisation lies at 22° from a and the last at 47° from c, 76° apart.", "Up to 10 eV, the mean ε₂, smoothed by 0.1 eV, has peaks of 2.6 at 3.7 eV, 2.0 at 4.3 eV, 3.1 at 5.8 eV and 5.5 at 7.3 eV.", "The mean index rises by 0.0769 from 656 to 486 nm, for an Abbe number of 13.0, which doesn't count, since the crystal absorbs at or near those wavelengths.", "Sunlight (AM1.5G) offers 4.5 mA/cm² above the band gap of 2.65 eV, of which a film 500 nm thick on a mirror, with no reflection at its front, absorbs 1.3 by direct transitions. With only the radiative loss of a perfect absorber with that gap, a film's efficiency would be 2.7%.", "In a magnet one shift for all transitions is crude, and those within an ion's own shell, which colour many such crystals, are missing. Local fields would lower the index and the absorption most for light polarised perpendicular to its chains. With Tl and uranium, spin–orbit coupling could lower the edge by anything from almost nothing to about 1.2 eV, and no value from this spectrum is corrected for that. If p, d or f levels of Tl and uranium form a band edge, spin–orbit coupling mixes them, which can brighten a weak or forbidden transition, though not one that parity forbids, and can shrink the spread between polarisations. r²SCAN+rVV10 misplaces the f levels of uranium, so the transitions from or to them are unreliable.", "The remaining notes are on the crystal's structure and ground state.", "The magnetic order is undecided, since the lowest states are too close to rank with confidence."]}, "run_times": {"this_property": ["HSE06 single point with band energies, 2 runs (12 atoms, 3×3×3 k-mesh, bands at 7 k-points, spin-polarised): 6.7 to 13 min each on 16 vCPUs (Intel Xeon).", "PBEsol+U single point, 2 runs (12 atoms, 8 k-points, spin-polarised): 24 to 26 s each on 4 vCPUs (Intel Xeon).", "PBEsol+U search for the lowest filling of the orbitals (12 atoms, 8 k-points, spin-polarised, light settings): 3.2 min on 4 vCPUs (Intel Xeon).", "r²SCAN+rVV10 single point with independent-particle optics, 2 runs (12 atoms, 120 k-points, spin-polarised): 85 s (1 k-point for the optics, 36 empty bands) and 14 min (80 empty bands, k·p interpolation between the k-points) on 16 vCPUs (Intel Xeon).", "Together these used 9.7 vCPU-hours."]}}